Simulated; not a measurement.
{"formula": "La2Zn2SbAsO2", "space_group": "P4mm", "property": "surface energy and band edges", "of": {"face": "(0 0 1)", "terminations": ["Sb, with 2 Zn at 1.72 Å beneath it as cut", "La, with 2 O at 1.18 Å, La at 2.38 Å and As at 4.14 Å beneath it as cut"]}, "method": {"name": "r²SCAN on a slab", "program": "dft"}, "notes": ["The cut breaks 23.1 La–Sb (3.54 Å) bonds per nm², for the two new faces together.", "The slab's two sides differ, so its energy and stress are their means, and any pair of numbers is in the order of the terminations.", "The slab is bare and stoichiometric. A learned potential (PET-OMat) chose its cut.", "The values leave out spin–orbit coupling.", "The remaining notes are on the crystal's structure and ground state.", "The ground state's two gaps alone don't show whether spin–orbit coupling has inverted the bands.", "With spin–orbit coupling a gap in r²SCAN is usually too narrow, unless the bands are inverted, so it needn't be nearer the real one than the gap without."], "caution": "Some of these results are doubtful; see the notes after them.", "values": {"mean_surface_energy_J_per_m2": null, "ionisation_energy_eV": null, "electron_affinity_eV": null}, "structure": {"cell": {"a": 4.158, "c": 9.367}, "sites": [["La", "1a", 0, 0, 0], ["La", "1b", 0.5, 0.5, 0.2537], ["Zn", "2c", 0.5, 0, 0.6485], ["Sb", "1a", 0, 0, 0.4647], ["As", "1b", 0.5, 0.5, 0.8113], ["O", "2c", 0.5, 0, 0.1279]], "relaxed_in": "r²SCAN", "starting_structure": "a calculated one from the Open Quantum Materials Database", "slab": {"atoms": 24, "thickness_A": 28.1, "surface_cell": {"a": 4.16, "b": 4.16, "gamma": 90.0}}}, "ground_state": {"method": "r²SCAN", "program": "dft", "energy_above_hull_meV_per_atom": 7, "magnetic_order": "none"}, "notes_on_the_results": {"notes": ["As cut, the slab seems to have an electric field inside, from a polar cut or from charge that passes between its sides, and it wasn't relaxed. Another termination of this face needn't have one. Such a field tilts a slab's levels, and makes its energy depend on its thickness. So its figures are unreliable, and none is given as a value.", "The remaining notes are on the crystal's structure and ground state.", "In r²SCAN, a gap as narrow as this crystal's is often half the real one, or less."], "on_the_method": {"known_error": "None applies, since it gives no value."}}, "run_times": {"this_property": ["The learned potential PET-OMat, first guess at the structure, which DFT may not use (8 atoms): 9 s on 4 vCPUs (AMD EPYC).", "The learned potential PET-OMat, screening and relaxations of candidate slabs, 3 runs (at most 128 atoms): from 32 s (1 face) to 4.8 min (13 faces) on 16 vCPUs (AMD EPYC), summing to 6.0 min.", "r²SCAN single point, 13 runs: from 23 s (24 atoms, 169 k-points, cell with vacuum) to 1.8 min (48 atoms, 100 k-points, cell with vacuum) on 16 vCPUs, summing to 12 min.", "r²SCAN single point, 10 runs: from 11 s (8 atoms, 196 k-points) to 2.1 min (24 atoms, 49 k-points, cell with vacuum) on 4 vCPUs (Intel Xeon), summing to 8.0 min.", "r²SCAN relaxation in a fixed cell, 7 runs (cell with vacuum): from 40 s (32 atoms, 49 k-points, 4 steps) to 2.0 min (48 atoms, 12 k-points, 7 steps) on 16 vCPUs (Intel Xeon), summing to 8.3 min.", "r²SCAN single point with band energies, 2 runs (21 k-points, bands at 21 k-points, cell with vacuum): 85 s (40 atoms) and 2.9 min (48 atoms) on 16 vCPUs (Intel Xeon).", "r²SCAN single point with band energies (8 atoms, 147 k-points, bands at 1 k-point): 15 s on 4 vCPUs (Intel Xeon).", "HSE06 single point, 4 runs: from 13 s (8 atoms, 147 k-points) to 3.0 min (32 atoms, 16 k-points, cell with vacuum) on 16 vCPUs (Intel Xeon), summing to 6.6 min.", "Together these used 11 vCPU-hours.", "These runs were for 4 cuts of its faces together."]}}